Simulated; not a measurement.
{"formula": "Ag2BeSiS4", "space_group": "I-4", "property": "refractive index and optical absorption", "method": {"name": "r²SCAN by independent particles, moved to HSE06's gap, without excitons, local fields, phonons or spin–orbit coupling", "program": "dft", "known_error": "In our tests on 54 crystals with direct gaps over 1.2 eV, it missed the refractive index measured below the gap by 3% on average, while Abbe numbers were about a quarter too high, and absorption near the edge was often only half the measured."}, "notes": ["The onsets share the error of HSE06's gap. In our tests on 80 compounds of Cu or Ag, HSE06 missed the measured gap by 0.35 eV on average, and was usually too narrow.", "The remaining notes are on the crystal's structure and ground state.", "r²SCAN puts Cu's and Ag's filled d levels too high, so such a compound's gap is typically 0.6 to 1.1 eV too narrow, and can close."], "values": {"refractive_index_at_long_wavelengths": 2.38, "electronic_permittivity": 5.68, "refractive_index_at_589_nm": 2.49, "refractive_index_at_589_nm_by_polarisation": {"across c": 2.51, "along c": 2.43}, "birefringence_at_long_wavelengths": 0.078, "birefringence_at_589_nm": 0.087, "abbe_number": 18, "onset_of_direct_absorption_at_1_per_μm_eV": 3.72, "onset_above_band_gap_eV": 0.33, "onset_of_direct_absorption_at_10_per_μm_eV": 4.28, "direct_absorption_at_589_nm_per_μm": 0, "efficiency_of_an_ideal_solar_cell_0.5_μm_thick_by_direct_absorption_percent": 0.6}, "structure": {"cell": {"a": 5.63, "c": 9.645}, "sites": [["Ag", "2a", 0, 0, 0], ["Ag", "2c", 0, 0.5, 0.25], ["Be", "2b", 0, 0, 0.5], ["Si", "2d", 0, 0.5, 0.75], ["S", "8g", 0.1858, 0.25, 0.6232]], "relaxed_in": "r²SCAN", "starting_structure": "a calculated one from the Alexandria database"}, "ground_state": {"method": "r²SCAN", "program": "dft", "energy_above_hull_meV_per_atom": 0, "magnetic_order": "none"}, "notes_on_the_results": {"notes": ["Every transition is moved up by 0.67 eV, which makes the least direct gap 3.52 eV, as in HSE06. The band gap in HSE06 is 3.39 eV, and without phonons nothing is absorbed between the two.", "The transition across r²SCAN's least direct gap, at Γ, is allowed: its Kane energy 2|p|²/m is 1.9 eV, as a mean over polarisations (0.00 across c and 5.8 along c).", "Some polarisation reaches 1 per μm at 3.55 eV, and at 3.81 eV all of them do, a spread of 0.26 eV. By axis, it is first reached at 3.81 eV across c and 3.55 eV along c.", "Up to 11 eV, the mean ε₂, smoothed, has peaks of 8.2 at 5.9 eV and 8.3 at 8.3 eV."]}, "run_times": {"this_property": ["HSE06 single point with band energies (8 atoms, 4×4×4 k-mesh, bands at 1 k-point): 15 s on 16 vCPUs (Intel Xeon).", "r²SCAN single point with independent-particle optics, 2 runs (8 atoms, 5×5×5 k-mesh): 17 s (1 k-point for the optics, 15 empty bands) and 2.7 min (31 empty bands) on 4 vCPUs (Intel Xeon).", "Together these used 16 vCPU-minutes."]}}